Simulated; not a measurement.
{"formula": "CaLaIn", "space_group": "P3m1", "property": "relaxed structure and formation energy", "method": {"name": "r²SCAN", "program": "dft", "known_error": "On alloys and other crystals with few anions or none in our tests, it missed measured formation enthalpies by 0.05 eV per atom and volumes by 1.5% on average. Its competing phases and elements may have used any of our builds. Put on one zero, their energies agreed within 0.13 meV per atom in nine of ten, but about one magnetic run in fifty ended in another state."}, "notes": ["A learned potential took the relaxation's first steps, and DFT finished it. No distortion of lower symmetry was looked for, except any that an order of spins or orbitals brings, so the crystal may be unstable against one.", "The hull is built from a list of measured and predicted phases of these elements, in the same method. Most of those were relaxed by a learned potential and then loosely by DFT, which in a few left the potential's cell as it was.", "A label such as Ca1 counts that element's sites, in the structure's order.", "The formation energy is relative to fcc Ca, double hcp La and tetragonal In."], "caution": "Some of these results are doubtful; see the notes after them.", "structure": {"cell": {"a": 5.546, "c": 7.312}, "sites": [["Ca", "1a", 0, 0, 0], ["Ca", "1b", "1/3", "2/3", 0.227], ["La", "1a", 0, 0, 0.4904], ["La", "1c", "2/3", "1/3", 0.7832], ["In", "1b", "1/3", "2/3", 0.7318], ["In", "1c", "2/3", "1/3", 0.259]], "relaxed_in": "r²SCAN", "before_relaxation": {"source": "a calculated one from the Alexandria database", "space_group": "P3m1", "cell": {"a": 5.573, "c": 7.23}, "sites": [["Ca", "1a", 0, 0, 0], ["Ca", "1b", "1/3", "2/3", 0.2263], ["La", "1a", 0, 0, 0.4926], ["La", "1c", "2/3", "1/3", 0.7869], ["In", "1b", "1/3", "2/3", 0.728], ["In", "1c", "2/3", "1/3", 0.2662]]}}, "values": {"formation_energy_eV_per_atom": -0.487, "energy_above_hull_meV_per_atom": 81, "cohesive_energy_eV_per_atom": 3.29, "band_gap_eV": 0.0, "states_at_fermi_level_per_eV_per_atom": 0.13, "unenhanced_sommerfeld_coefficient_mJ_per_K2_per_mol_of_atoms": 0.3, "density_g_per_cm3": 5.01, "volume_Å3_per_atom": 32.46, "magnetic_order": "none", "dimensions_of_bonding": 3, "is_polar": true, "nearest_neighbours_Å": {"Ca–In": 3.21, "La–In": 3.22, "Ca–La": 3.57}, "neighbours": {"Ca1": "5 La (3 at 3.57, 1 at 3.59 and 1 at 3.73 Å), 3 Ca at 3.61 Å and 6 In (3 at 3.72 and 3 at 3.75 Å)", "Ca2": "5 In (3 at 3.21, 1 at 3.62 and 1 at 3.69 Å), 3 Ca at 3.61 Å and 3 La at 3.74 Å", "La1": "5 Ca (1 at 3.59, 1 at 3.73 and 3 at 3.74 Å), 6 In (3 at 3.62 and 3 at 3.66 Å) and 3 La at 3.85 Å", "La2": "5 In (3 at 3.22, 1 at 3.48 and 1 at 3.83 Å), 3 Ca at 3.57 Å and 3 La at 3.85 Å", "In1": "6 La (3 at 3.22 and 3 at 3.66 Å) and 5 Ca (1 at 3.62, 1 at 3.69 and 3 at 3.75 Å)", "In2": "6 Ca (3 at 3.21 and 3 at 3.72 Å) and 5 La (1 at 3.48, 3 at 3.62 and 1 at 3.83 Å)"}, "lowest_mixture_of_other_formulas": [{"formula": "CaLa3In2", "space_group": "Pmm2", "share_of_atoms": 0.545, "formation_energy_eV_per_atom": -0.528, "structure_is_from": "Alexandria"}, {"formula": "Ca8In3", "space_group": "P-1", "share_of_atoms": 0.333, "formation_energy_eV_per_atom": -0.423, "structure_is_from": "the Materials Project"}, {"formula": "LaIn", "space_group": "I4/mmm", "share_of_atoms": 0.121, "formation_energy_eV_per_atom": -0.66, "structure_is_from": "our own calculations"}], "energy_above_that_mixture_meV_per_atom": 21}, "notes_on_the_results": {"notes": ["The states at the Fermi level are averaged over about 0.1 eV. Its bands overlap so little that this average may be what gives it most of them, so they and the Sommerfeld coefficient are only rough.", "The crystal lies 81 meV per atom above another structure of this formula, one from OQMD in space group P6_3/mmc. That structure has a formation energy of −0.569 eV per atom and 32.3 Å³ per atom, and is listed with 6 atoms in its primitive cell. On its own mesh of k-points, that structure's gap is zero in r²SCAN.", "No lower state came from starting with parallel or opposed spins.", "It has no gap, as the valence and conduction bands overlap, by at least 0.12 eV.", "Its bands, in r²SCAN, touch or overlap only slightly, and that functional can close a real gap."]}, "run_times": {"relaxation_and_ground_state": ["The learned potential PET-MAD, first guess at the structure, which DFT may not use (6 atoms): 11 s on 4 vCPUs (Intel Xeon).", "r²SCAN single point, 7 runs (6 atoms): from 8 s (240 k-points, light settings) to 29 s (240 k-points, spin-polarised, light settings) on 4 vCPUs, summing to 2.4 min.", "r²SCAN single point, 3 runs (12 atoms, spin-polarised, light settings): from 8 s to 18 s (both of those: 144 k-points) on 16 vCPUs (Intel Xeon), summing to 42 s.", "r²SCAN relaxation (6 atoms, 288 k-points, 5 steps): 31 s on 4 vCPUs (Intel Xeon).", "r²SCAN single point with band energies, 3 runs (6 atoms, 288 k-points): from 13 s (bands at 36 k-points) to 36 s (bands at 19 k-points) on 4 vCPUs, summing to 79 s.", "r²SCAN single point with band energies (6 atoms, 288 k-points, bands at 440 k-points): 17 s on 16 vCPUs (Intel Xeon).", "Together these used 33 vCPU-minutes."]}}